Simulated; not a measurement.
{"formula": "C12H20CoN6O8S2", "space_group": "C2/m", "property": "refractive index and optical absorption", "method": {"name": "r²SCAN+rVV10 by independent particles, moved to HSE06's gap, without excitons, local fields, phonons or spin–orbit coupling", "program": "dft", "known_error": "We have no test on magnets, and in our tests on 54 other crystals with direct gaps over 1.2 eV, it missed the refractive index measured below the gap by 3% on average."}, "notes": ["The onsets share the error of HSE06's gap. In our tests on 44 magnetic insulators of 3d metals, HSE06 missed the measured gap, mostly an edge of absorption, by 0.7 eV on average, and was usually too wide.", "Coordinates of k are in the reciprocal axes of the conventional cell.", "The remaining notes are on the crystal's structure and ground state.", "Without a U, the gap in r²SCAN+rVV10 of a compound with moments on an open d shell can be several times too narrow.", "r²SCAN+rVV10 can choose the wrong magnetic order, or give one to a crystal that really has none."], "caution": "Some of these results are doubtful; see the notes after them.", "structure": {"cell": {"a": 16.73, "b": 6.512, "c": 9.972, "beta": 112.3}, "sites": [["Co", "2a", 0, 0, 0], ["C", "4i", 0.1047, 0, 0.4606], ["C", "4i", 0.1845, 0, 0.5921], ["C", "4i", 0.2049, 0, 0.179], ["C", "4i", 0.2466, 0, 0.847], ["C", "4i", 0.2665, 0, 0.5912], ["C", "4i", 0.3278, 0, 0.8448], ["O", "4i", 0.0993, 0, 0.7257], ["O", "4i", 0.4138, 0, 0.7098], ["O", "8j", 0.0314, 0.2339, 0.8825], ["N", "4i", 0.1288, 0, 0.1295], ["N", "4i", 0.1757, 0, 0.7227], ["N", "4i", 0.3374, 0, 0.716], ["H", "4i", 0.1193, 0, 0.3632], ["H", "4i", 0.2357, 0, 0.947], ["H", "4i", 0.2793, 0, 0.4924], ["H", "4i", 0.3856, 0, 0.9425], ["H", "8j", 0.0151, 0.32, 0.1838], ["H", "8j", 0.0639, 0.1794, 0.8269], ["H", "8j", 0.0656, 0.1345, 0.4607], ["S", "4i", 0.3099, 0, 0.246]], "relaxed_in": "r²SCAN+rVV10", "starting_structure": "a measured one from the Crystallography Open Database"}, "values": {"refractive_index_at_long_wavelengths": 1.76, "electronic_permittivity": 3.11, "refractive_index_at_589_nm": 1.82, "refractive_index_at_589_nm_by_polarisation": {"along b": 1.52, "nearly perpendicular to the ab plane": 1.71, "at 10° from a": 2.17}, "birefringence_at_long_wavelengths": 0.563, "birefringence_at_589_nm": 0.652, "abbe_number": null, "onset_of_direct_absorption_at_1_per_μm_eV": 3.62, "onset_above_band_gap_eV": 0.98, "onset_of_direct_absorption_at_10_per_μm_eV": 4.34, "direct_absorption_at_589_nm_per_μm": 0, "efficiency_of_an_ideal_solar_cell_0.5_μm_thick_by_direct_absorption_percent": 2.1}, "ground_state": {"method": "r²SCAN+rVV10", "program": "dft", "energy_above_hull_meV_per_atom": 340, "magnetic_order": "ferromagnetic", "kind_of_order_is_decided_in_this_method": false}, "notes_on_the_results": {"notes": ["Every transition is moved up by 1.41 eV, which makes the least direct gap 2.70 eV, as in HSE06. The band gap in HSE06 is 2.64 eV, and without a phonon or the flip of a spin nothing is absorbed between the two.", "The transition across r²SCAN+rVV10's least direct gap, at the zone-boundary point k = (1, 0, 0), is forbidden or nearly so: its Kane energy 2|p|²/m is under 0.01 eV. The first transition at that point whose mean Kane energy is 1 eV or more lies 1.57 eV higher.", "Direct absorption that is under 1 per μm, but can still matter in a thick piece, begins at the least direct gap of 2.70 eV.", "Some polarisation reaches 1 per μm at 2.89 eV, but from 3.01 to 3.57 eV none does, and only at 3.84 eV do they all. The first polarisation lies along b and the last perpendicular to the ab plane, 90° apart. In between, the strongest absorption falls back to 0.00 per μm, at 3.44 eV.", "Up to 10 eV, the mean ε₂, smoothed by 0.1 eV, has peaks of 6.3 at 4.5 eV, 2.5 at 6.0 eV, 4.6 at 6.9 eV and 0.93 at 8.8 eV.", "The mean index rises by 0.0508 from 656 to 486 nm, for an Abbe number of 16.2, which doesn't count, since the crystal absorbs at or near those wavelengths.", "Sunlight (AM1.5G) offers 4.6 mA/cm² above the band gap of 2.64 eV, of which a film 500 nm thick on a mirror, with no reflection at its front, absorbs 1.0 by direct transitions. With only the radiative loss of a perfect absorber with that gap, a film's efficiency would be 2.1%. That is as uncertain as the absorption near the edge.", "The shift exceeds the gap that it corrects, so the strength of the absorption near the edge is uncertain. Where that absorption is strong, the index is uncertain too, even at long wavelengths. In a magnet one shift for all transitions is crude, and those within an ion's own shell, which colour many such crystals, are missing.", "A weaker band lies below the main absorption, and the onset at 1 per μm may be either's.", "The remaining notes are on the crystal's structure and ground state.", "Its volume ends 7% smaller than in the measured structure from which it began. The calculation leaves out thermal and zero-point expansion.", "The magnetic order is undecided, since the lowest states are too close to rank with confidence."]}, "run_times": {"this_property": ["HSE06 single point with band energies (49 atoms, 16 k-points, bands at 4 k-points, spin-polarised): 60 s on 16 vCPUs (AMD EPYC).", "r²SCAN+rVV10 single point with independent-particle optics (49 atoms, 100 k-points, 215 bands, k·p interpolation between the k-points, spin-polarised): 97 s on 16 vCPUs (AMD EPYC).", "r²SCAN+rVV10 single point with independent-particle optics (49 atoms, 100 k-points, 1 k-point for the optics, 64 empty bands, spin-polarised): 81 s on 16 vCPUs (AMD EPYC).", "Together these used 63 vCPU-minutes."]}}